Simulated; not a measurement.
{"formula": "Zr6Rh5Pt", "space_group": "Immm", "property": "orbital make-up of the electronic states", "method": {"name": "r²SCAN, with Löwdin's projections of the states", "program": "our DFT code", "known_error": "In our tests on 61 crystals, our DFT code and VASP agreed within 0.05 eV on a centre and 1 point on a share nine times in ten, but another choice of orbitals often changes a share by 10 to 60% of itself, and typically moves a centre by 0.1 eV, or by 0.3 for an early metal's d and 0.7 for a metal's p."}, "notes": ["Our DFT code projects the states on free atoms' orbitals, made orthogonal by Löwdin's method, and our own script averages over energy, so counts and shares are approximate.", "A shell's centre is the mean energy of the middle 80% of its filled states, over all its element's atoms, and its marks are the means around their 10% and 90% points. Its count includes its share of the bonds, so a formally empty shell has one too.", "Energies are from the Fermi level, and states are counted down to −12 eV, or −17 for Zr 4d. A shell may have gaps between its marks, so its centre is a mean and needn't be a level. Weight in a distant band can pull a mark far out, and the centre too.", "Densities of states are of both spins, and are converged to about 5%, except beside narrow peaks and in dips. Those at the Fermi level are averaged over about 0.1 eV, so beside a steep edge they take in its tail.", "The rest of the states lies in shells that aren't named, such as most elements' outer s, or in no orbital, as between the atoms. Most metals' empty p shells aren't projected on, so their neighbours' counts and shares take in part of that weight.", "These states are calculated without spin–orbit coupling, which would split Pt 5d."], "values": {"filled_shells": {"Zr 4d": {"electrons_per_atom": 2.9, "centre_eV": -3.01, "lower_mark_eV": -5.0, "upper_mark_eV": -0.4}, "Rh 4d": {"electrons_per_atom": 8.3, "centre_eV": -3.19, "lower_mark_eV": -4.5, "upper_mark_eV": -1.6}, "Pt 5d": {"electrons_per_atom": 8.9, "centre_eV": -4.41, "lower_mark_eV": -5.2, "upper_mark_eV": -2.3}}, "states_at_the_fermi_level_per_eV_per_atom": 0.8, "mean_states_per_eV_per_atom_in_ranges_from_the_fermi_level": {"−1.5 to 0 eV": 0.53, "−0.3 to 0 eV": 0.66, "0 to 0.3 eV": 1.0, "0 to 1.5 eV": 1.2}, "shares_at_the_fermi_level_percent": {"Zr 4d": 55, "Rh 4d": 28, "Pt 5d": 3, "the rest": 14}, "states_at_the_fermi_level_per_eV_per_atom_of_its_element": {"Zr 4d": 0.87, "Rh 4d": 0.53, "Pt 5d": 0.29}}, "structure": {"cell": {"a": 4.59, "b": 6.621, "c": 14.16}, "sites": [["Zr", "4g", 0, 0.2511, 0], ["Zr", "8l", 0, 0.2472, 0.3339], ["Rh", "2b", 0, 0.5, 0.5], ["Rh", "4i", 0, 0, 0.1586], ["Rh", "4j", 0.5, 0, 0.3157], ["Pt", "2c", 0.5, 0.5, 0]], "relaxed_in": "r²SCAN", "starting_structure": "a calculated one from the Alexandria database"}, "ground_state": {"method": "r²SCAN", "program": "our DFT code", "energy_above_hull_meV_per_atom": 101, "magnetic_order": "none"}, "notes_on_the_results": {"notes": ["Within 1.5 eV of the Fermi level the density of states, per eV and atom and averaged over about 0.1 eV, is highest (1.32) at +0.80 eV. Within 1.5 eV of the Fermi level it is lowest (0.29) at −1.20 eV."]}, "run_times": {"this_property": ["Our DFT code, r²SCAN single point with density of states (12 atoms, 8×8×8 k-mesh, 15×15×15 k-mesh for the density of states): 97 s on 16 vCPUs (Intel Xeon)."]}}